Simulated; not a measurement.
{"formula": "CuInS2", "space_group": "I-42d", "property": "sound speeds, the Debye temperature, and rough estimates of the thermal conductivity", "method": {"name": "Christoffel's equation for sound, starting from the crystal as relaxed in BEEF-vdW", "program": "VASP 6.6.1", "run_in": "BEEF-vdW", "by_quantity": ["Debye temperature, longitudinal speed of sound, transverse speed of sound: BEEF-vdW, from the elastic constants"], "in_general": "The elastic constants, from strained cells in the ground state's own method, give the speeds and the Debye temperature. Cahill's model gives the conductivity of a glass, and Slack's formula a rough one for the crystal, with no scattering calculated and the anharmonicity guessed from Poisson's ratio. In our test on 51 measured crystals, with r²SCAN's elastic constants, Slack's was typically off by a factor of 2.6, either way. The ground state's own program gives the stresses. Our own scripts fit the elastic constants to them, and apply the published formulas."}, "structure": {"cell": {"a": 5.62, "c": 11.319}, "sites": [["Cu", "4a", 0, 0, 0], ["In", "4b", 0, 0, 0.5], ["S", "8d", 0.2238, 0.25, 0.125]], "relaxed_in": "BEEF-vdW", "starting_structure": "a measured one from the Crystallography Open Database"}, "values": {"longitudinal_sound_speed_of_a_polycrystal_in_km/s": 4.51, "shear_sound_speed_of_a_polycrystal_in_km/s": 2.32, "Debye_mean_of_the_sound_speeds_in_km/s": 2.57, "highest_sound_speed_in_any_direction_in_km/s": 4.84, "lowest_sound_speed_in_any_direction_in_km/s": 1.78, "acoustic_impedance_of_a_polycrystal_in_MRayl": 20.3, "Debye_temperature_from_the_elastic_constants_in_K": 272, "least_lattice_thermal_conductivity_at_300_K_by_Cahill's_model_in_W/(m_K)": 0.6, "lattice_thermal_conductivity_at_300_K_by_Slack's_formula_in_W/(m_K)": null}, "notes_on_the_results": {"notes": ["Sound, from the elastic constants by VASP's BEEF-vdW: in a polycrystal 4.51 km/s lengthwise and 2.32 in shear, from a bulk modulus of 59.1 GPa, a shear modulus of 24.3 GPa and a density of 4.51 g/cm³. Its acoustic impedance is 20.3 MRayl.", "The three waves' speeds in km/s are 4.15, 2.80 and 2.74 along a; 4.19, 2.80 and 2.80 along c. Over all directions they range from 1.78 to 4.84.", "Debye temperature: 272 K, from a mean speed of 2.57 km/s, which is over the single crystal's directions and weights the slowest waves most.", "Cahill's model gives 0.60 W/(m K) at 300 K for the conductivity that its lattice would have as a glass, which is roughly the least that it could have.", "In BEEF-vdW it is a metal, whose electrons carry and scatter heat, so Slack's estimate is left out."]}, "run_times": {"this_calculation": ["The learned potential PET-OMat, finite-difference Hessian to precondition DFT's relaxation, 4 runs (8 atoms): 10 to 11 s each on 4 vCPUs (AMD EPYC), summing to 43 s.", "VASP, BEEF-vdW relaxation in a fixed cell for the elastic constants, 4 runs (8 atoms, 12×12×12 k-mesh, 3 steps): 15 to 35 min each on 16 vCPUs (AMD EPYC), summing to 93 min.", "Together these used 25 vCPU-hours."]}}